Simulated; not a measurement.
{"material": "amorphous Ge₂₉Sb₁₈Se₅₃", "nominal_atomic_percent": {"Ge": 29.0, "Sb": 18.0, "Se": 53.0}, "how_its_cells_were_made": "A learned potential (a NEP) cooled 6 melts of about 100 atoms (starting temperature 1200 K) at 0.7 K/ps, under 0.3 GPa, and another, PET-MAD, annealed them. VASP, in r²SCAN+rVV10 without spin, then relaxed each glass's atoms and volume at 0 K. The melts were cooled under a load, which was chosen to bring six trial glasses near their measured densities. So fast a quench leaves more disorder than a real glass has, and the composition may really crystallise or unmix.", "cell": "Number 4 of 6. One cell's values scatter about the glass's.", "atoms_in_the_cell": {"Ge": 29, "Sb": 18, "Se": 53}, "structure": {"method": "A learned potential's quench, last relaxed in r²SCAN+rVV10 by our DFT code.", "cubic_cell_side_angstrom": 14.23, "positions_angstrom": {"Ge": [[8.46, 1.92, 6.76], [3.81, 2.9, 13.18], [5.35, 9.13, 1.37], [11.67, 11.78, 7.89], [14.19, 5.45, 12.57], [13.31, 7.02, 1.77], [6.64, 1.58, 10.4], [8.74, 9.72, 8.3], [3.62, 12.38, 2.33], [9.0, 7.31, 5.35], [2.39, 7.0, 8.39], [8.79, 5.43, 7.07], [12.74, 13.17, 13.78], [9.04, 3.63, 13.07], [1.92, 4.55, 13.87], [10.07, 13.67, 1.89], [5.84, 4.43, 13.83], [6.32, 6.93, 14.22], [10.42, 5.66, 12.25], [11.44, 7.52, 4.7], [0.16, 10.5, 6.4], [3.31, 7.4, 12.22], [0.48, 5.28, 6.23], [3.3, 0.51, 10.79], [14.04, 7.92, 12.15], [2.66, 10.6, 3.68], [13.74, 8.18, 5.76], [7.39, 12.19, 2.41], [2.84, 3.26, 2.7]], "Sb": [[1.23, 3.29, 9.81], [5.55, 9.28, 6.18], [1.72, 14.2, 1.74], [4.88, 11.82, 11.22], [6.83, 1.42, 3.78], [9.56, 5.98, 1.73], [12.1, 1.63, 13.91], [1.18, 12.8, 13.49], [1.6, 10.11, 0.36], [6.09, 6.79, 8.94], [11.36, 0.93, 8.93], [0.94, 0.03, 7.2], [5.04, 3.17, 5.15], [12.38, 11.93, 5.31], [12.49, 3.69, 5.7], [8.7, 12.61, 10.96], [13.53, 13.04, 9.27], [10.78, 9.82, 12.82]], "Se": [[2.91, 5.68, 10.67], [7.75, 3.6, 0.96], [7.06, 3.99, 11.68], [9.89, 1.39, 12.59], [2.57, 2.09, 4.71], [13.98, 6.95, 7.91], [4.71, 14.09, 12.59], [11.27, 5.06, 7.49], [0.81, 3.96, 1.71], [2.43, 11.15, 5.97], [1.81, 9.15, 11.5], [5.57, 8.05, 12.11], [11.22, 8.32, 2.38], [12.27, 5.41, 14.08], [5.7, 6.71, 6.3], [10.68, 1.06, 6.39], [2.79, 6.77, 0.23], [13.22, 4.33, 10.73], [11.88, 5.35, 3.7], [8.87, 7.16, 13.63], [7.58, 9.9, 2.12], [4.54, 11.34, 0.43], [4.38, 2.05, 9.35], [8.14, 2.92, 8.85], [8.08, 13.57, 0.56], [13.81, 2.19, 8.0], [0.5, 10.31, 2.79], [3.99, 8.66, 3.42], [4.54, 4.82, 3.09], [9.61, 12.99, 8.48], [8.71, 7.2, 8.96], [2.87, 12.61, 9.8], [1.09, 6.89, 4.52], [11.78, 12.08, 1.44], [5.48, 12.94, 3.71], [11.08, 1.57, 2.06], [13.81, 14.06, 5.01], [8.2, 9.6, 5.76], [2.53, 4.73, 7.32], [9.14, 12.9, 3.92], [1.19, 1.33, 11.6], [6.54, 12.68, 9.46], [8.61, 10.06, 11.33], [5.47, 9.29, 8.86], [11.76, 12.08, 11.84], [7.74, 6.71, 3.34], [11.17, 9.45, 7.78], [0.42, 10.43, 8.69], [3.77, 1.63, 1.12], [6.76, 0.39, 6.23], [13.45, 9.06, 14.17], [12.04, 8.37, 10.95], [8.25, 3.44, 4.92]]}}, "density": {"method": "The volume that VASP's r²SCAN+rVV10 gave after the learned potential's quench.", "known_error": "It was about 4% under the measured density in 32 chalcogenide glasses and films.", "g_per_cm3": 4.89}, "thermal_conductivity": {"method": "Calculated by the harmonic theory of Allen and Feldman, in r²SCAN+rVV10 without spin, by our plane-wave PAW DFT code. That relaxed the cell's atoms again at its volume, to 0.003 eV/Å, and found its force constants by perturbation theory, at 300 eV and Γ. They were interpolated to 4×4×4 wavevectors, with the long-ranged forces of the Born charges. A mode's diffusivity sums its couplings to the others by the heat flux, and we gave that sum's delta function a Gaussian's standard deviation of 0.38 meV, which is four spacings of the lower half of the modes. The modes have Bose–Einstein statistics, and the structure is frozen at every temperature. Anharmonicity, the long free paths of sound waves, any electrons' heat and a film's interfaces are left out.", "known_error": "It usually reads low, and it failed its check on changes. For about 35 chalcogenide glasses and films at room temperature, it gave a median of about 0.75 of the measured value, and 0.6 to 1.15 for eight in ten. Most bulk selenides read about 0.7, as did Ge₂Sb₂Te₅, the best-measured film, while one laboratory's films and two Te-rich glasses mostly read high. It followed the changes among bulk Ge–Ga–Se glasses, but among like tellurides it did worse than assuming none. Other temperatures are unchecked, and many such glasses soften or crystallise below 600 K.", "at_300_k_w_per_m_k": 0.161, "along_x_y_and_z_at_300_k_w_per_m_k": [0.178, 0.153, 0.152], "by_temperature_w_per_m_k": {"100 K": 0.145, "150 K": 0.154, "200 K": 0.158, "250 K": 0.16, "300 K": 0.161, "400 K": 0.162, "500 K": 0.163, "600 K": 0.163}}, "dielectric_response": {"method": "Perturbation theory in r²SCAN+rVV10 by our DFT code, on one shifted k-point, with the ions' part from the harmonic modes at Γ. One soft mode can dominate that part in a cell.", "known_error": "These weren't checked against measurements, and defect levels in a quenched cell's gap can inflate them. In 99 chalcogenide cells the electronic constant was a median 6% above that of a method in VASP, and the static one 9%. In this cell, the program warned that the k-points may be too few for this response.", "electronic_dielectric_constant": 10.6, "static_dielectric_constant": 21.6, "mean_born_charges_e": {"Ge": 2.06, "Sb": 2.22, "Se": -1.88}}, "run_times": ["r²SCAN+rVV10 relaxation, perturbation theory with a field and Allen–Feldman sums in our DFT code (100 atoms): 1,000 s on 16 vCPUs (AMD EPYC)."]}